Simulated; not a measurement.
{"formula": "Au11In9", "space_group": "C2/m", "property": "relaxed structure and formation energy", "method": {"name": "r²SCAN", "program": "dft", "known_error": "On alloys and other crystals with few anions or none in our tests, it missed measured formation enthalpies by 0.05 eV per atom and volumes by 1.5% on average. Its competing phases and elements may have used any of our builds. Put on one zero, their energies agreed within 0.13 meV per atom in nine of ten, but about one magnetic run in fifty ended in another state."}, "notes": ["A learned potential took the relaxation's first steps, and DFT finished it. No distortion of lower symmetry was looked for, except any that an order of spins or orbitals brings, so the crystal may be unstable against one.", "The values with spin–orbit coupling rest on a further run, with no atom moved. All the others leave it out.", "The hull is built from a list of measured and predicted phases of these elements, in the same method. Most of those were relaxed by a learned potential and then loosely by DFT, which in a few left the potential's cell as it was.", "In our tests the cohesive energies of 22 transition metals missed by 0.4 eV per atom on average, and a compound carries its elements' errors in proportion.", "The states at the Fermi level are averaged over about 0.1 eV.", "A label such as Au1 counts that element's sites, in the structure's order.", "The formation energy is relative to fcc Au and tetragonal In."], "values": {"formation_energy_eV_per_atom": -0.208, "energy_above_hull_meV_per_atom": 44, "cohesive_energy_eV_per_atom": 3.17, "band_gap_eV": 0.0, "states_at_fermi_level_per_eV_per_atom": 0.27, "unenhanced_sommerfeld_coefficient_mJ_per_K2_per_mol_of_atoms": 0.64, "density_g_per_cm3": 12.65, "volume_Å3_per_atom": 21.0, "magnetic_order": "none", "formation_energy_with_spin_orbit_eV_per_atom": -0.213, "band_gap_with_spin_orbit_eV": 0.0, "states_at_fermi_level_with_spin_orbit_per_eV_per_atom": 0.27, "dimensions_of_bonding": 3, "is_polar": false, "nearest_neighbours_Å": {"Au–In": 2.71, "Au–Au": 2.77}, "neighbours": {"Au1": "6 Au (2 at 2.77 and 4 at 2.96 Å) and 6 In (4 at 3.05 and 2 at 3.47 Å)", "Au2": "7 In at 2.84 to 3.10 Å and 3 Au (1 at 3.05 and 2 at 3.09 Å)", "Au3": "6 In (5 at 2.71 to 2.93 and 1 at 3.48 Å) and 4 Au (1 at 2.77, 1 at 2.94 and 2 at 3.03 Å)", "Au4": "6 In at 2.83 to 3.17 Å and 4 Au at 2.93 to 3.05 Å", "Au5": "6 In (2 at 2.71, 2 at 2.92 and 2 at 2.93 Å) and 4 Au (1 at 2.93, 2 at 3.09 and 1 at 3.42 Å)", "Au6": "5 In at 2.82 to 2.87 Å and 6 Au (5 at 2.96 to 3.03 and 1 at 3.42 Å)", "In1": "6 Au (2 at 2.71 and 4 at 2.95 Å) and 6 In (4 at 3.17 and 2 at 3.63 Å)", "In2": "9 Au (7 at 2.82 to 2.93 and 2 at 3.47 to 3.48 Å) and 1 In at 3.53 Å", "In3": "6 Au at 2.71 to 3.17 Å and 4 In (2 at 3.17 and 2 at 3.37 Å)", "In4": "8 Au at 2.71 to 3.05 Å", "In5": "7 Au at 2.83 to 2.93 Å and 2 In at 3.53 and 3.63 Å [1 more Au at 3.59 Å]"}, "lowest_mixture_of_other_formulas": [{"formula": "AuIn", "space_group": "Cmcm", "share_of_atoms": 0.814, "formation_energy_eV_per_atom": -0.28, "structure_is_from": "our own calculations"}, {"formula": "Au10In3", "space_group": "P6_3/m", "share_of_atoms": 0.186, "formation_energy_eV_per_atom": -0.131, "structure_is_from": "the Materials Project"}], "energy_above_that_mixture_meV_per_atom": 44}, "structure": {"cell": {"a": 13.794, "b": 4.444, "c": 14.34, "beta": 107.18}, "sites": [["Au", "2a", 0, 0, 0], ["Au", "4i", 0.0341, 0, 0.6408], ["Au", "4i", 0.1379, 0, 0.8938], ["Au", "4i", 0.259, 0, 0.7561], ["Au", "4i", 0.3725, 0, 0.6125], ["Au", "4i", 0.4822, 0, 0.8598], ["In", "2d", 0, 0.5, 0.5], ["In", "4i", 0.1138, 0, 0.2507], ["In", "4i", 0.1693, 0, 0.5254], ["In", "4i", 0.3426, 0, 0.9722], ["In", "4i", 0.3665, 0, 0.2409]], "relaxed_in": "r²SCAN", "before_relaxation": {"source": "a guess, made by putting other elements into another crystal's structure, and relaxing or resizing it with learned potentials", "space_group": "C2/m", "cell": {"a": 13.887, "b": 4.413, "c": 14.417, "beta": 107.06}, "sites": [["Au", "2a", 0, 0, 0], ["Au", "4i", 0.0395, 0, 0.6403], ["Au", "4i", 0.1393, 0, 0.8951], ["Au", "4i", 0.2642, 0, 0.7573], ["Au", "4i", 0.3752, 0, 0.6118], ["Au", "4i", 0.4867, 0, 0.861], ["In", "2d", 0, 0.5, 0.5], ["In", "4i", 0.1079, 0, 0.2523], ["In", "4i", 0.1731, 0, 0.5271], ["In", "4i", 0.3425, 0, 0.9695], ["In", "4i", 0.3623, 0, 0.2397]]}}, "notes_on_the_results": {"notes": ["Another structure of this formula, one built by analogy with a form of Cu₁₁In₉, in space group P2/m, lies 3 meV per atom below the crystal, which counts as a tie, and has nearly the same volume.", "The relaxed crystal is itself among the listed phases, one built by analogy with a form of Cu₁₁In₉.", "No lower state came from starting with parallel spins."]}, "run_times": {"relaxation_and_ground_state": ["The learned potential PET-MAD, first guess at the structure, which DFT may not use (20 atoms): 14 s on 4 vCPUs (Intel Xeon).", "r²SCAN single point, 5 runs (20 atoms): from 9 s (36 k-points, spin-polarised) to 39 s (240 k-points) on 16 vCPUs, summing to 2.1 min.", "r²SCAN relaxation, 2 runs (20 atoms): 74 s (108 k-points, 13 steps) and 2.0 min (240 k-points, 6 steps) on 16 vCPUs (Intel Xeon).", "r²SCAN single point with band energies (20 atoms, 135 k-points, bands at 168 k-points): 76 s on 16 vCPUs (Intel Xeon).", "r²SCAN single point with density of states (20 atoms, 54 k-points, 432-point k-mesh for the density of states): 45 s on 16 vCPUs (Intel Xeon).", "r²SCAN+SOC single point with density of states (20 atoms, 54 k-points, 432-point k-mesh for the density of states): 2.3 min on 16 vCPUs (Intel Xeon).", "Together these used 2.6 vCPU-hours."]}}